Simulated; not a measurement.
{"formula": "HfTa2", "space_group": "P6_3/mmc", "property": "relaxed structure and formation energy", "method": {"name": "r²SCAN", "program": "dft", "known_error": "On alloys and other crystals with few anions or none in our tests, it missed measured formation enthalpies by 0.05 eV per atom and volumes by 1.5% on average. Its competing phases and elements may have used any of our builds. Put on one zero, their energies agreed within 0.13 meV per atom in nine of ten, but about one magnetic run in fifty ended in another state."}, "notes": ["A learned potential took the relaxation's first steps, and DFT finished it. No distortion of lower symmetry was looked for, except any that an order of spins or orbitals brings, so the crystal may be unstable against one.", "The values with spin–orbit coupling rest on a further run, with no atom moved. All the others leave it out.", "The hull is built from a list of measured and predicted phases of these elements, in the same method. Most of those were relaxed by a learned potential and then loosely by DFT, which in a few left the potential's cell as it was.", "In our tests the cohesive energies of 22 transition metals missed by 0.4 eV per atom on average, and a compound carries its elements' errors in proportion.", "The states at the Fermi level are averaged over about 0.1 eV.", "A label such as Ta1 counts that element's sites, in the structure's order.", "The formation energy is relative to hcp Hf and bcc Ta.", "Our list of phases has no other structure of this formula, so none was compared."], "structure": {"cell": {"a": 5.537, "c": 8.902}, "sites": [["Hf", "4f", "1/3", "2/3", 0.0631], ["Ta", "2a", 0, 0, 0], ["Ta", "6h", 0.8292, 0.6584, 0.25]], "relaxed_in": "r²SCAN", "before_relaxation": {"source": "a calculated one from the Open Quantum Materials Database", "space_group": "P6_3/mmc", "cell": {"a": 5.546, "c": 8.941}, "sites": [["Hf", "4f", "1/3", "2/3", 0.0633], ["Ta", "2a", 0, 0, 0], ["Ta", "6h", 0.829, 0.658, 0.25]]}}, "values": {"formation_energy_eV_per_atom": 0.064, "energy_above_hull_meV_per_atom": 70, "cohesive_energy_eV_per_atom": 7.36, "band_gap_eV": 0.0, "states_at_fermi_level_per_eV_per_atom": 1.66, "unenhanced_sommerfeld_coefficient_mJ_per_K2_per_mol_of_atoms": 3.92, "density_g_per_cm3": 15.19, "volume_Å3_per_atom": 19.7, "magnetic_order": "none", "formation_energy_with_spin_orbit_eV_per_atom": 0.062, "band_gap_with_spin_orbit_eV": 0.0, "states_at_fermi_level_with_spin_orbit_per_eV_per_atom": 1.59, "dimensions_of_bonding": 3, "is_polar": false, "nearest_neighbours_Å": {"Ta–Ta": 2.7, "Hf–Ta": 3.19}, "neighbours": {"Hf": "12 Ta (3 at 3.19, 6 at 3.23 and 3 at 3.25 Å) and 4 Hf (1 at 3.33 and 3 at 3.39 Å)", "Ta1": "6 Ta at 2.76 Å and 6 Hf at 3.25 Å [icosahedron]", "Ta2": "6 Ta (2 at 2.70, 2 at 2.76 and 2 at 2.84 Å) and 6 Hf (2 at 3.19 and 4 at 3.23 Å) [icosahedron]"}, "lowest_mixture_of_other_formulas": [{"formula": "Ta", "space_group": "P-42_1m", "share_of_atoms": 0.667, "formation_energy_eV_per_atom": -0.01, "lies_below_the_elements_reference": true, "structure_is_from": "the Materials Project"}, {"formula": "Hf", "share_of_atoms": 0.333}], "energy_above_that_mixture_meV_per_atom": 70}, "notes_on_the_results": {"notes": ["The relaxed crystal is itself among the listed phases, one from OQMD.", "No lower state came from starting with parallel or opposed spins."]}, "run_times": {"relaxation_and_ground_state": ["The learned potential PET-MAD, first guess at the structure, which DFT may not use (12 atoms): 12 s on 4 vCPUs (Intel Xeon).", "r²SCAN single point, 2 runs (12 atoms): 12 s (48 k-points, spin-polarised) and 28 s (486 k-points) on 4 vCPUs (Intel Xeon).", "r²SCAN relaxation (12 atoms, 245 k-points, 6 steps): 47 s on 4 vCPUs (Intel Xeon Platinum 8259CL).", "r²SCAN single point, 11 runs (12 atoms, light settings): from 11 s (245 k-points) to 54 s (245 k-points, spin-polarised) on 4 vCPUs, summing to 5.8 min.", "r²SCAN single point, 5 runs (spin-polarised, light settings): from 7 s (12 atoms, 245 k-points) to 45 s (24 atoms, 120 k-points) on 16 vCPUs (AMD EPYC), summing to 2.6 min.", "r²SCAN single point with band energies (12 atoms, 245 k-points, bands at 95 k-points): 32 s on 4 vCPUs (Intel Xeon Platinum 8488C).", "r²SCAN single point with density of states (12 atoms, 108 k-points, 864-point k-mesh for the density of states): 14 s on 4 vCPUs (Intel Xeon 6975P-C).", "r²SCAN+SOC single point with density of states (12 atoms, 108 k-points, 864-point k-mesh for the density of states): 22 s on 16 vCPUs (AMD EPYC).", "Together these used 80 vCPU-minutes."]}}